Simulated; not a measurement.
{"formula": "NiC4N6", "space_group": "P4_2/mnm", "property": "effective masses", "method": {"name": "r²SCAN without spin–orbit coupling or phonons, as the bare bands' conductivity masses, averaged over each edge's carriers at 300 K", "program": "The DFT code and BoltzTraP2 26.3.1", "known_error": "We have no test on magnets, whose masses depend strongly on the functional."}, "notes": ["A carrier's mass is the harmonic mean over directions.", "The distance to the next band is the least at one k-point, among the states within 0.1 eV of the edge.", "A density-of-states mass is that of one band with both spins which would hold as many carriers.", "The moments are held in their order, which a real crystal may have lost at 300 K. Another order, even of nearly the same energy, can halve or double a heavy mass.", "The remaining notes are on the crystal's structure and ground state.", "r²SCAN can choose the wrong magnetic order, or give one to a crystal that really has none."], "caution": "Some of these results are doubtful; see the notes after them.", "structure": {"cell": {"a": 6.659, "c": 7.284}, "sites": [["Ni", "2a", 0, 0, 0], ["C", "8j", 0.2986, 0.2986, 0.1547], ["N", "4f", 0.229, 0.229, 0], ["N", "8j", 0.3523, 0.3523, 0.2982]], "relaxed_in": "r²SCAN", "starting_structure": "a calculated one from the Materials Cloud three-dimensional crystals database, as copied in the data set Massive Atomic Diversity"}, "values": {"electron_mass_mₑ": 2.7, "electron_masses_by_direction_mₑ": {"in the ab plane": 2.7, "along c": 2.8}, "electron_density_of_states_mass_mₑ": 1.6, "effective_density_of_conduction_states_at_300_K_per_cm3": 5.1e+19, "conduction_bottom_at": "Γ", "distance_to_the_next_conduction_band_of_its_spin_eV": 0.23, "distance_to_the_conduction_bottom_of_the_other_spin_eV": 2.3, "hole_mass_mₑ": 2.8, "hole_masses_by_direction_mₑ": {"in the ab plane": 4.7, "along c": 1.6}, "hole_density_of_states_mass_mₑ": 2.2, "effective_density_of_valence_states_at_300_K_per_cm3": 8.1e+19, "valence_top_at": "Γ", "distance_to_the_next_valence_band_of_its_spin_eV": 0.0, "distance_to_the_valence_top_of_the_other_spin_eV": 0.46}, "ground_state": {"method": "r²SCAN", "program": "dft", "energy_above_hull_meV_per_atom": 323, "magnetic_order": "ferromagnetic"}, "notes_on_the_results": {"notes": ["The gap of these bands, 2.37 eV, is well under HSE06's, 4.34, but HSE06 can overstate the gaps of such compounds, so either may be the nearer.", "The remaining notes are on the crystal's structure and ground state.", "Without a U, the gap in r²SCAN of a compound with moments on an open d shell can be several times too narrow."]}, "run_times": {"this_property": ["r²SCAN single point with band energies, 5 runs (22 atoms, 128 k-points, spin-polarised): from 16 s (bands at 30 k-points) to 39 s (bands at 320 k-points) on 16 vCPUs (AMD EPYC), summing to 2.2 min.", "BoltzTraP2, band interpolation and Boltzmann transport (22 atoms, 8 bands, 283 irreducible k-points): 5 s on 4 vCPUs (AMD EPYC).", "Together these used 36 vCPU-minutes."]}}